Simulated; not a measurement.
{"formula": "TiP2", "space_group": "I4/mcm", "property": "relaxed structure and formation energy", "method": {"name": "r²SCAN", "program": "dft", "known_error": "On compounds other than oxides and halides in our tests, it missed measured formation enthalpies by 0.06 eV per atom and volumes by 1.6% on average. Its competing phases and elements may have used any of our builds. Put on one zero, their energies agreed within 0.13 meV per atom in nine of ten, but about one magnetic run in fifty ended in another state."}, "notes": ["A learned potential took the relaxation's first steps, and DFT finished it. No distortion of lower symmetry was looked for, except any that an order of spins or orbitals brings, so the crystal may be unstable against one.", "The hull is built from a list of measured and predicted phases of these elements, in the same method. Most of those were relaxed by a learned potential and then loosely by DFT, which in a few left the potential's cell as it was.", "In our tests the cohesive energies of 22 transition metals missed by 0.4 eV per atom on average, and a compound carries its elements' errors in proportion.", "The states at the Fermi level are averaged over about 0.1 eV.", "The formation energy is relative to ω-Ti (lower in r²SCAN than its usual form) and black P (measured enthalpies usually start from red P or else from white P, which lies higher)."], "structure": {"cell": {"a": 5.416, "c": 6.174}, "sites": [["Ti", "4a", 0, 0, 0.25], ["P", "8h", 0.1412, 0.6412, 0]], "relaxed_in": "r²SCAN", "before_relaxation": {"source": "a guess, made by putting other elements into another crystal's structure, and relaxing or resizing it with learned potentials", "space_group": "I4/mcm", "cell": {"a": 5.511, "c": 5.928}, "sites": [["Ti", "4a", 0, 0, 0.25], ["P", "8h", 0.1393, 0.6393, 0]]}}, "values": {"formation_energy_eV_per_atom": -0.847, "energy_above_hull_meV_per_atom": 37, "cohesive_energy_eV_per_atom": 4.67, "band_gap_eV": 0.0, "states_at_fermi_level_per_eV_per_atom": 0.16, "unenhanced_sommerfeld_coefficient_mJ_per_K2_per_mol_of_atoms": 0.38, "density_g_per_cm3": 4.03, "volume_Å3_per_atom": 15.09, "magnetic_order": "none", "dimensions_of_bonding": 3, "is_polar": false, "nearest_neighbours_Å": {"P–P": 2.16, "Ti–P": 2.6}, "neighbours": {"Ti": "8 P at 2.60 Å and 2 Ti at 3.09 Å [TiP₈ square antiprism]", "P": "1 P at 2.16 Å and 4 Ti at 2.60 Å"}, "lowest_mixture_of_other_formulas": [{"formula": "TiP", "space_group": "P6_3/mmc", "share_of_atoms": 0.667, "formation_energy_eV_per_atom": -1.314, "structure_is_from": "the Materials Project"}, {"formula": "P", "space_group": "P2/c", "share_of_atoms": 0.333, "formation_energy_eV_per_atom": -0.02, "lies_below_the_elements_reference": true}], "energy_above_that_mixture_meV_per_atom": 36}, "measured": ["Measured on TiP2 (phase not stated): density 4.272 g/cm³ (X-ray)."], "notes_on_the_results": {"notes": ["Through its 8 P, Ti shares faces with 2 Ti, edges with 4 Ti, and corners with 8 Ti.", "The crystal lies 37 meV per atom above another structure of this formula, one from the Materials Project in space group Pnma. That structure has a formation energy of −0.884 eV per atom and 14.2 Å³ per atom, and is listed with 12 atoms in its primitive cell. On its own mesh of k-points, that structure's gap is zero in r²SCAN. The Materials Project or the COD lists a sample in that space group.", "The relaxed crystal is itself among the listed phases, one built by analogy with a form of TiSb₂.", "No lower state came from starting with parallel spins.", "Its electrons could fill whole bands, but these overlap the next by at least 1.59 eV."]}, "run_times": {"relaxation_and_ground_state": ["The learned potential PET-MAD, first guess at the structure, which DFT may not use (6 atoms): 11 s on 4 vCPUs (AMD EPYC).", "r²SCAN single point, 5 runs (6 atoms): from 5 s (7×7×7 k-mesh, light settings) to 10 s (7×7×7 k-mesh, spin-polarised, light settings) on 4 vCPUs (Intel Xeon), summing to 42 s.", "r²SCAN relaxation (6 atoms, 8×8×8 k-mesh, 7 steps): 13 s on 4 vCPUs (Intel Xeon).", "r²SCAN single point with band energies (6 atoms, 8×8×8 k-mesh, bands at 212 k-points): 10 s on 4 vCPUs (Intel Xeon).", "Together these used 5.1 vCPU-minutes."]}}